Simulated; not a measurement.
{"material": "CuAl₂ on GaN(0001)", "family": "contacts to nitride semiconductors", "design": {"semiconductor": "GaN", "face": "(0001)", "contact": "CuAl2"}, "name": "CuAl₂ on GaN(0001)", "semiconductor": "GaN", "semiconductor_face": "(0001)", "contact": "CuAl2", "contact_structure": "relaxed from COD 9012196", "contact_space_group": "I4/mcm", "spin": "none, so any magnetic order is left out", "terminating_element": null, "segregated_element": null, "method": "Periodic cells of alternating semiconductor and contact, each with two interfaces and its own orientation of the contact, which takes the strain. The learned potential PET-MAD chose each cell's endings and arrangement. Our DFT code then relaxed all but the semiconductor's middle in r²SCAN (PAW, 480 eV). A barrier joins r²SCAN's Fermi level to the bulk's HSE06 band edges through the electrostatic potential in that middle, with spin–orbit coupling in the valence edge. It is the named face's, and the interface energy is the mean of that face's and the opposite one's. The interface energy is against the bulk semiconductor and the strained contact, whose strain energy is the learned potential's, at the chemical potentials given, which are in the middle of any range that is left free, and against the pure element for any added atoms. That with no reservoir has each cell at the potentials that favour it least, of those that the two crystals allow. A relaxation has settled once its forces are under 0.12 eV/Å and the next step promises under 0.03 eV, or once they are under 0.35 eV/Å and two steps have gained under 0.03 eV.", "check_against_measurements": {"summary": "This method failed its comparison with measurements on such contacts. Against published electron barriers of 13 contacts on GaN and AlN, it was 1.16 eV off (root mean square), though studies of n-type and p-type layers differ by more than that among themselves. Within one study, the difference between two contacts was 1.00 eV off, which is worse than the 0.42 eV of predicting none. AlGaN₂, BN, most compounds and interface energies are unchecked. That comparison came before the search was made to favour stoichiometric faces, and a rerun of most of its cases was still worse than predicting none. The calculated gaps of GaN and AlN are 3.15 and 5.61 eV, against a measured 3.43 (Liu et al., MRS Proceedings) and 6.02 (Physical Review B 82, 075208, 2010). So these values are this method's, and aren't known to be a real contact's.", "properties": {}}, "notes": ["on this polar face the barrier is rough, as the potential's slope in the semiconductor's middle is followed in a straight line to the face", "every interface is clean and at 0 K; the search lets the outer 3 to 4 Å of each crystal mix, which for a reactive metal can take up most or all of the contact, as that may be only 11 Å thick", "the search is short and can miss the lowest arrangement, and the barriers have no image lowering or band bending", "the k-mesh is shifted to leave out the zone's centre, so states at a band's very edge aren't sampled; a negative barrier means that the Fermi level lies in the band, and its size is rough", "VASP supplied the band edges' small steps from the k-mesh to the true extrema, and the spin–orbit shift", "in choosing the cells, any more or less N than a stoichiometric face has was priced at whichever end of the semiconductor's range of chemical potentials favours it least", "the search could add or remove outer atoms, so the element that meets the contact needn't be the one that usually ends this face"], "caution": "Some of these results are doubtful; see the notes after them.", "electron_barrier_eV": 0.66, "hole_barrier_eV": 2.5, "hse06_band_gap_eV": 3.15, "interface_energy_J_per_m2": -0.75, "interface_energy_with_no_reservoir_J_per_m2": -0.09, "values_are": "means over the cells", "cells_without_a_result": 0, "barrier_standard_error_eV": 0.27, "barrier_standard_error_is": "from the 0.27 eV by which such a contact's cells usually scatter", "chemical_potentials_against_the_elements_eV": {"Ga": -0.65, "N": -0.65, "Cu": -0.24, "Al": -0.12}, "cells": [{"contact_face": "(110)", "contact_strains_percent": [1.5, -0.5], "area_angstrom2": 61.6, "formula": "Al40Cu18Ga57N64", "electron_barrier_eV": 0.66, "hole_barrier_eV": 2.5, "interface_energy_J_per_m2": -0.75, "rough_electron_barrier_at_the_opposite_face_eV": 0.37, "k_mesh": [4, 4, 1], "largest_force_eV_per_angstrom": 0.111, "relaxation_settled": true, "thickest_mixed_layer_angstrom": 2.3, "contact_atoms": 58, "contact_atoms_over_3.6_angstrom_from_the_semiconductors": 31, "structure_from_the_learned_potential": {"lattice_angstrom": [[-1.594, 8.284, 0.0], [-6.377, -5.523, 0.0], [2.532, -2.892, 35.885]], "species": ["Al", "Al", "Al", "Cu", "Cu", "Cu", "Cu", "Al", "Cu", "Cu", "N", "Al", "Al", "Al", "Al", "Al", "Al", "Al", "N", "N", "N", "N", "N", "N", "N", "Ga", "Ga", "Ga", "Ga", "Ga", "Ga", "Ga", "N", "N", "N", "N", "N", "N", "N", "Ga", "Ga", "Ga", "Ga", "Ga", "Ga", "Ga", "N", "N", "N", "N", "N", "N", "N", "Ga", "Ga", "Ga", "Ga", "Ga", "Ga", "Ga", "N", "N", "N", "N", "N", "N", "N", "Ga", "Ga", "Ga", "Ga", "Ga", "Ga", "Ga", "N", "N", "N", "N", "N", "N", "N", "Ga", "Ga", "Ga", "Ga", "Ga", "Ga", "Ga", "N", "N", "N", "N", "N", "N", "N", "Ga", "Ga", "Ga", "Ga", "Ga", "Ga", "Ga", "N", "N", "N", "N", "N", "N", "N", "Ga", "Ga", "Ga", "Ga", "Ga", "Ga", "Ga", "N", "N", "N", "N", "N", "N", "N", "Ga", "Ga", "Ga", "Ga", "Ga", "Ga", "Ga", "N", "N", "N", "N", "N", "N", "N", "Al", "Al", "Al", "Al", "Al", "Al", "Al", "Al", "Ga", "Cu", "Cu", "Cu", "Cu", "Cu", "Cu", "Al", "Al", "Al", "Al", "Al", "Al", "Al", "Al", "Al", "Al", "Al", "Al", "Cu", "Cu", "Cu", "Cu", "Cu", "Cu", "Al", "Al", "Al", "Al", "Al", "Al", "Al", "Al", "Al"], "cartesian_positions_angstrom": [[-5.912, -2.796, -15.345], [-2.367, 6.308, -15.302], [-4.124, 1.721, -15.316], [-2.292, -0.042, -14.758], [-4.833, -0.518, -14.299], [-6.582, 1.45, -14.301], [-3.451, 3.836, -14.252], [-3.176, -2.323, -14.254], [-6.091, 3.851, -14.191], [-0.967, 4.401, -14.172], [-1.644, 0.776, -13.079], [-1.738, 2.594, -12.691], [-6.343, -5.41, -12.679], [-2.777, 5.458, -12.608], [-5.136, -2.612, -12.603], [-4.777, 2.543, -12.609], [-3.262, 0.098, -12.477], [-6.242, 0.069, -12.404], [-3.137, 5.521, -10.771], [-1.62, 2.754, -10.767], [-7.934, 2.764, -10.761], [-4.815, -2.73, -10.745], [-4.797, 2.771, -10.731], [-3.195, -0.034, -10.629], [-6.361, 0.007, -10.579], [-4.783, 4.627, -10.128], [-1.553, -0.919, -10.07], [-6.399, -3.685, -10.067], [-3.197, 1.847, -10.033], [-1.588, 4.565, -10.022], [-6.378, 1.878, -10.006], [-4.77, -0.937, -9.969], [-4.78, 4.612, -8.167], [-1.579, -0.923, -8.129], [-6.381, -3.683, -8.13], [-3.187, 1.844, -8.106], [-1.596, 4.594, -8.099], [-6.372, 1.852, -8.086], [-4.78, -0.929, -8.06], [-3.193, 5.524, -7.465], [-4.775, 2.779, -7.458], [-3.174, -0.001, -7.451], [-4.779, -2.777, -7.454], [-0.001, 0.004, -7.447], [-6.379, 0.004, -7.441], [-1.591, 2.757, -7.444], [-4.781, -2.769, -5.516], [-6.378, 0.002, -5.506], [-3.183, 0.0, -5.513], [-4.779, 2.767, -5.518], [-0.001, 0.002, -5.512], [-1.591, 2.76, -5.51], [-3.191, 5.523, -5.523], [-6.375, -3.682, -4.858], [-1.595, 4.604, -4.862], [-4.78, -0.922, -4.866], [-6.374, 1.845, -4.863], [-1.593, -0.921, -4.861], [-3.187, 1.841, -4.862], [-4.78, 4.603, -4.86], [-6.377, -3.682, -2.917], [-1.594, 4.602, -2.917], [-4.783, -0.92, -2.917], [-6.377, 1.841, -2.917], [-1.594, -0.92, -2.917], [-3.188, 1.841, -2.917], [-4.783, 4.602, -2.917], [-4.783, -2.761, -2.277], [-6.377, 0.0, -2.277], [-3.188, 0.0, -2.277], [-4.783, 2.761, -2.277], [0.0, 0.0, -2.277], [-1.594, 2.761, -2.277], [-3.188, 5.522, -2.277], [-4.783, -2.761, -0.32], [-6.377, 0.0, -0.32], [-3.188, 0.0, -0.32], [-4.783, 2.761, -0.32], [0.0, 0.0, -0.32], [-1.594, 2.761, -0.32], [-3.188, 5.522, -0.32], [-6.377, -3.682, 0.32], [-1.594, 4.602, 0.32], [-4.783, -0.92, 0.32], [-6.377, 1.841, 0.32], [-1.594, -0.92, 0.32], [-3.188, 1.841, 0.32], [-4.783, 4.602, 0.32], [-6.377, -3.682, 2.277], [-1.594, 4.602, 2.277], [-4.783, -0.92, 2.277], [-6.377, 1.841, 2.277], [-1.594, -0.92, 2.277], [-3.188, 1.841, 2.277], [-4.783, 4.602, 2.277], [-4.783, -2.761, 2.917], [-6.377, 0.0, 2.917], [-3.188, 0.0, 2.917], [-4.783, 2.761, 2.917], [0.0, 0.0, 2.917], [-1.594, 2.761, 2.917], [-3.188, 5.522, 2.917], [-4.788, -2.764, 4.88], [-6.378, 0.0, 4.88], [-3.189, 0.004, 4.881], [-4.781, 2.76, 4.882], [0.003, 0.004, 4.88], [-1.594, 2.755, 4.88], [-3.194, 5.519, 4.881], [-6.379, -3.68, 5.513], [-1.595, 4.595, 5.492], [-4.782, -0.923, 5.492], [-6.375, 1.843, 5.499], [-1.59, -0.919, 5.487], [-3.187, 1.845, 5.509], [-4.792, 4.601, 5.503], [-1.587, -0.92, 7.447], [-4.779, -0.923, 7.458], [-1.596, 4.59, 7.457], [-4.804, 4.601, 7.479], [-6.384, -3.68, 7.494], [-6.375, 1.843, 7.471], [-3.186, 1.848, 7.49], [-4.786, 2.765, 8.094], [-3.192, 5.519, 8.039], [-4.798, -2.748, 8.107], [-6.38, -0.008, 8.05], [-3.178, -0.008, 8.056], [-1.594, 2.769, 8.123], [-0.001, -0.005, 8.086], [-3.189, 5.521, 10.005], [-3.172, -0.03, 10.051], [-0.001, -0.014, 10.092], [-6.374, 0.0, 10.034], [-4.809, -2.727, 10.14], [-1.596, 2.774, 10.159], [-4.785, 2.758, 10.14], [-6.399, -1.787, 10.757], [-3.169, -1.869, 10.632], [-1.592, 6.421, 10.619], [-3.174, 3.732, 10.688], [-6.422, 3.706, 10.677], [-4.762, 0.866, 10.584], [-1.605, 0.91, 10.681], [-4.839, 2.531, 12.754], [-1.673, -1.179, 12.906], [-4.068, 4.798, 12.996], [-3.245, 0.718, 12.963], [-5.634, 0.189, 12.927], [-4.864, -4.014, 13.123], [-1.628, 5.243, 12.942], [-0.84, 1.122, 13.118], [-4.252, -1.682, 13.682], [-2.303, 3.013, 13.683], [-7.219, 1.978, 13.765], [-5.088, 3.847, 15.21], [-6.689, -0.73, 15.062], [-1.933, 0.173, 15.21], [-6.173, -3.4, 15.163], [-2.991, 5.678, 15.155], [-4.555, 1.127, 15.164], [-4.043, -1.635, 16.426], [-7.219, 2.049, 16.471], [-2.452, 2.941, 16.441], [-4.828, -3.91, 17.319], [-1.649, 5.234, 17.185], [-3.237, 0.648, 17.308], [-4.051, 4.818, 17.299], [-5.62, 0.171, 17.242], [-0.834, 1.126, 17.275], [-4.835, 2.494, 17.881], [-6.442, -2.102, 17.925], [-1.646, -1.183, 17.898], [-2.622, 4.331, 19.311], [-4.438, -0.071, 19.497], [-5.91, -4.768, 19.498], [-3.715, -2.947, 19.481], [-7.016, 0.915, 19.143], [-2.191, 1.57, 19.399]]}, "structure_relaxed_in_r2scan": {"lattice_angstrom": [[-1.594, 8.284, 0.0], [-6.377, -5.523, 0.0], [2.497, -2.807, 35.961]], "species": ["Al", "Al", "Al", "Cu", "Cu", "Cu", "Cu", "Al", "Cu", "Cu", "N", "Al", "Al", "Al", "Al", "Al", "Al", "Al", "N", "N", "N", "N", "N", "N", "N", "Ga", "Ga", "Ga", "Ga", "Ga", "Ga", "Ga", "N", "N", "N", "N", "N", "N", "N", "Ga", "Ga", "Ga", "Ga", "Ga", "Ga", "Ga", "N", "N", "N", "N", "N", "N", "N", "Ga", "Ga", "Ga", "Ga", "Ga", "Ga", "Ga", "N", "N", "N", "N", "N", "N", "N", "Ga", "Ga", "Ga", "Ga", "Ga", "Ga", "Ga", "N", "N", "N", "N", "N", "N", "N", "Ga", "Ga", "Ga", "Ga", "Ga", "Ga", "Ga", "N", "N", "N", "N", "N", "N", "N", "Ga", "Ga", "Ga", "Ga", "Ga", "Ga", "Ga", "N", "N", "N", "N", "N", "N", "N", "Ga", "Ga", "Ga", "Ga", "Ga", "Ga", "Ga", "N", "N", "N", "N", "N", "N", "N", "Ga", "Ga", "Ga", "Ga", "Ga", "Ga", "Ga", "N", "N", "N", "N", "N", "N", "N", "Al", "Al", "Al", "Al", "Al", "Al", "Al", "Al", "Ga", "Cu", "Cu", "Cu", "Cu", "Cu", "Cu", "Al", "Al", "Al", "Al", "Al", "Al", "Al", "Al", "Al", "Al", "Al", "Al", "Cu", "Cu", "Cu", "Cu", "Cu", "Cu", "Al", "Al", "Al", "Al", "Al", "Al", "Al", "Al", "Al"], "cartesian_positions_angstrom": [[-5.793, -2.807, -15.416], [-2.404, 6.238, -15.401], [-4.218, 1.688, -15.301], [-2.263, -0.051, -14.736], [-4.815, -0.588, -14.298], [-6.658, 1.392, -14.321], [-3.4, 3.802, -14.268], [-3.165, -2.379, -14.267], [-6.066, 3.774, -14.213], [-0.909, 4.323, -14.163], [-1.623, 0.762, -13.038], [-1.788, 2.57, -12.662], [-6.331, -5.426, -12.657], [-2.679, 5.516, -12.644], [-5.208, -2.65, -12.655], [-4.747, 2.501, -12.577], [-3.289, 0.207, -12.471], [-6.209, 0.11, -12.406], [-3.134, 5.529, -10.786], [-1.624, 2.753, -10.733], [-7.932, 2.765, -10.728], [-4.831, -2.723, -10.768], [-4.802, 2.783, -10.688], [-3.198, -0.031, -10.617], [-6.363, 0.008, -10.571], [-4.79, 4.642, -10.159], [-1.56, -0.917, -10.083], [-6.4, -3.684, -10.069], [-3.206, 1.848, -10.026], [-1.594, 4.569, -10.032], [-6.379, 1.878, -9.998], [-4.773, -0.939, -9.982], [-4.783, 4.622, -8.166], [-1.582, -0.92, -8.12], [-6.381, -3.678, -8.115], [-3.192, 1.846, -8.086], [-1.6, 4.597, -8.092], [-6.376, 1.852, -8.066], [-4.783, -0.927, -8.056], [-3.197, 5.527, -7.474], [-4.779, 2.788, -7.467], [-3.178, -0.002, -7.459], [-4.779, -2.773, -7.46], [-0.005, 0.006, -7.453], [-6.381, 0.004, -7.448], [-1.594, 2.76, -7.45], [-4.782, -2.767, -5.51], [-6.379, 0.002, -5.502], [-3.185, 0.001, -5.509], [-4.78, 2.771, -5.514], [-0.004, 0.003, -5.506], [-1.592, 2.762, -5.505], [-3.192, 5.524, -5.519], [-6.377, -3.681, -4.864], [-1.597, 4.605, -4.868], [-4.782, -0.922, -4.871], [-6.375, 1.846, -4.87], [-1.595, -0.921, -4.866], [-3.189, 1.843, -4.869], [-4.781, 4.605, -4.864], [-6.377, -3.682, -2.917], [-1.594, 4.602, -2.917], [-4.783, -0.92, -2.917], [-6.377, 1.841, -2.917], [-1.594, -0.92, -2.917], [-3.188, 1.841, -2.917], [-4.783, 4.602, -2.917], [-4.783, -2.761, -2.277], [-6.377, 0.0, -2.277], [-3.188, 0.0, -2.277], [-4.783, 2.761, -2.277], [0.0, 0.0, -2.277], [-1.594, 2.761, -2.277], [-3.188, 5.522, -2.277], [-4.783, -2.761, -0.32], [-6.377, 0.0, -0.32], [-3.188, 0.0, -0.32], [-4.783, 2.761, -0.32], [0.0, 0.0, -0.32], [-1.594, 2.761, -0.32], [-3.188, 5.522, -0.32], [-6.377, -3.682, 0.32], [-1.594, 4.602, 0.32], [-4.783, -0.92, 0.32], [-6.377, 1.841, 0.32], [-1.594, -0.92, 0.32], [-3.188, 1.841, 0.32], [-4.783, 4.602, 0.32], [-6.377, -3.682, 2.277], [-1.594, 4.602, 2.277], [-4.783, -0.92, 2.277], [-6.377, 1.841, 2.277], [-1.594, -0.92, 2.277], [-3.188, 1.841, 2.277], [-4.783, 4.602, 2.277], [-4.783, -2.761, 2.917], [-6.377, 0.0, 2.917], [-3.188, 0.0, 2.917], [-4.783, 2.761, 2.917], [0.0, 0.0, 2.917], [-1.594, 2.761, 2.917], [-3.188, 5.522, 2.917], [-4.79, -2.767, 4.869], [-6.378, -0.002, 4.868], [-3.189, 0.002, 4.869], [-4.781, 2.758, 4.87], [0.002, 0.002, 4.869], [-1.595, 2.753, 4.869], [-3.195, 5.517, 4.87], [-6.382, -3.683, 5.521], [-1.596, 4.592, 5.495], [-4.78, -0.927, 5.496], [-6.377, 1.842, 5.502], [-1.592, -0.92, 5.494], [-3.189, 1.842, 5.515], [-4.794, 4.597, 5.508], [-1.588, -0.922, 7.44], [-4.776, -0.93, 7.444], [-1.598, 4.584, 7.442], [-4.807, 4.594, 7.465], [-6.387, -3.684, 7.486], [-6.377, 1.84, 7.454], [-3.189, 1.842, 7.479], [-4.79, 2.756, 8.113], [-3.194, 5.514, 8.05], [-4.8, -2.754, 8.124], [-6.377, -0.013, 8.055], [-3.18, -0.012, 8.083], [-1.599, 2.764, 8.14], [-0.0, -0.013, 8.109], [-3.193, 5.516, 9.99], [-3.175, -0.033, 10.053], [-0.001, -0.029, 10.083], [-6.374, -0.011, 10.002], [-4.813, -2.732, 10.123], [-1.604, 2.771, 10.138], [-4.793, 2.75, 10.116], [-6.408, -1.785, 10.76], [-3.169, -1.879, 10.637], [-1.588, 6.394, 10.633], [-3.19, 3.732, 10.7], [-6.429, 3.703, 10.706], [-4.776, 0.853, 10.612], [-1.595, 0.908, 10.71], [-4.845, 2.51, 12.764], [-1.674, -1.191, 12.881], [-4.076, 4.783, 12.985], [-3.242, 0.716, 13.043], [-5.624, 0.175, 12.962], [-4.88, -4.051, 13.139], [-1.619, 5.27, 12.932], [-0.849, 1.09, 13.129], [-4.248, -1.703, 13.742], [-2.278, 3.014, 13.69], [-7.231, 1.963, 13.879], [-5.095, 3.871, 15.235], [-6.68, -0.76, 15.087], [-1.908, 0.156, 15.252], [-6.177, -3.413, 15.188], [-2.976, 5.638, 15.139], [-4.556, 1.139, 15.21], [-4.032, -1.62, 16.447], [-7.213, 2.068, 16.573], [-2.447, 2.964, 16.433], [-4.81, -3.895, 17.355], [-1.665, 5.247, 17.217], [-3.218, 0.664, 17.342], [-4.04, 4.847, 17.295], [-5.616, 0.18, 17.274], [-0.826, 1.158, 17.3], [-4.806, 2.514, 17.899], [-6.453, -2.085, 17.904], [-1.653, -1.153, 18.012], [-2.636, 4.379, 19.373], [-4.383, -0.069, 19.5], [-5.879, -4.781, 19.541], [-3.733, -2.934, 19.527], [-7.01, 0.881, 19.173], [-2.152, 1.651, 19.428]]}}], "notes_on_the_results": {"notes": ["in cell 1 the two interfaces together hold much more N than the semiconductor's formula gives, as the search could add and remove atoms; a real contact with less N to draw on could have another barrier", "in its cell the two crystals have mixed, so the interface isn't abrupt: the barrier there is that of the mixed layer found, and not of the contact's own crystal and face, and the interface energy includes the heat of that reaction, as far as this thin cell and short search let it go", "the search could add or remove atoms at the chemical potentials given, as if from a reservoir, and the interface energy includes what that gained; had the two crystals been their only source, with pure elements left over, the same cells would give −0.09 J/m², or less if those elements reacted in turn"]}, "run_times": ["structure search with the learned potential PET-MAD (179 atoms): 1,097 s on 16 vCPUs (AMD EPYC).", "r²SCAN relaxation in our DFT code (179 atoms): 279 s on 16 vCPUs (Intel Xeon).", "r²SCAN single point in our DFT code (179 atoms): 882 s on 16 vCPUs (AMD EPYC)."]}